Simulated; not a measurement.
{"formula": "Cs2Ba3Cu2Sb2S10", "space_group": "C2/m", "property": "point defect", "of": {"defect": "Ba vacancy", "site": ["Ba", "2a", 0, 0, 0]}, "method": {"name": "HSE06 supercell at one k-point, with the atoms held where r²SCAN+rVV10 left them after a search in PBEsol, and corrected for its size", "program": "VASP 6.6.1, with our DFT code for the band gap and the permittivities, and pydefect 0.10.1 for the correction"}, "notes": ["Charges from +2 to −4 were calculated, in a supercell of 57 atoms whose images lie 9.9 Å apart. There, at one mean-value k-point, away from Γ, VASP relaxed 31 defect structures with PBEsol, and then, with r²SCAN+rVV10, the best at each charge that the defect held. A relaxation stops, often at its first step in the second functional, once it is predicted to gain under 4 meV more in the first or 8 meV in the second, and that gain is counted. One that runs out of steps may have up to 50 meV left. The size correction (after Kumagai and Oba) uses a static permittivity of 10.0 to 14.6 by axis. Of two sites it is on the one that is lowest at a charge of −2, by 0.37 eV in PBEsol. Its other charges were started only there, and on another site its levels may differ.", "VASP then ran HSE06 on seven of the defect's structures and on the perfect cell, with the atoms held. Those are the states that were stable in r²SCAN or might become so, and the hybrid hasn't tested any other charge. The valence-band top is the perfect cell's highest level, moved by r²SCAN's step from its k-point to the true top, and the gap of 2.4 eV is HSE06's by our DFT code. These values leave out spin–orbit coupling, which hardly changes the ground state's gap.", "Only the nearest neighbours are listed, so longer bonds may be left out.", "The remaining notes are on the crystal's structure and ground state.", "r²SCAN+rVV10 puts Cu's and Ag's filled d levels too high, so such a compound's gap is typically 0.6 to 1.1 eV too narrow, and can close."], "caution": "Some of these results are doubtful; see the notes after them.", "values": {"host_band_gap_eV": 2.41, "stable_charges": null, "transition_levels": [{"charges": "+1/0", "above_valence_band_eV": null, "below_conduction_band_eV": null}, {"charges": "0/-2", "above_valence_band_eV": null, "below_conduction_band_eV": null}, {"charges": "-2/-3", "above_valence_band_eV": 2.19, "below_conduction_band_eV": 0.23}, {"charges": "-3/-4", "above_valence_band_eV": null, "below_conduction_band_eV": null}]}, "structure": {"cell": {"a": 16.109, "b": 7.41, "c": 9.362, "beta": 116.67}, "sites": [["Cs", "4i", 0.2888, 0, 0.0665], ["Ba", "2a", 0, 0, 0], ["Ba", "4i", 0.1655, 0, 0.5117], ["Cu", "4h", 0, 0.2923, 0.5], ["Sb", "4i", 0.4336, 0, 0.7772], ["S", "4i", 0.3844, 0, 0.4906], ["S", "8j", 0.063, 0.1448, 0.7359], ["S", "8j", 0.1677, 0.2554, 0.2267]], "relaxed_in": "r²SCAN+rVV10", "starting_structure": "a calculated one from the Open Quantum Materials Database"}, "ground_state": {"method": "r²SCAN+rVV10", "program": "our DFT code", "energy_above_hull_meV_per_atom": 0, "magnetic_order": "none"}, "notes_on_the_results": {"notes": ["The study in r²SCAN has these doubts. At a charge of −4, but for the move of the conduction-band bottom to HSE06's, electrons are bound hardly more deeply than in the perfect crystal, if at all, and may lie on the host. So that charge isn't counted. Whether a charge more negative than −2 is stable isn't known, since that turns on an energy that this method can't give. The hybrid ran only on its structures, so a level beside a charge of −4 isn't settled here either.", "As the Fermi level rises through the gap, the defect's charge seems to go from +1 to 0, then −2, then −3, then −4. (+1/0) isn't settled, and came out 0.33 eV above the valence-band top and 2.08 eV below the conduction-band bottom. (0/−2) isn't settled: at a charge of −1, its hole might trap itself in so polar a crystal, and no distortion that would trap it was calculated. Whatever that state's energy, the charges 0 and −2 cross 0.54 eV above the valence-band top and 1.88 eV below the conduction-band bottom. The charge of 0 may not be stable at all, since the state at a charge of −1 may lie lower. (−2/−3) lies 2.19 eV above the valence-band top and 0.23 eV below the conduction-band bottom. (−3/−4) isn't settled, and came out 2.20 eV above the valence-band top and 0.21 eV below the conduction-band bottom.", "Counting from the valence-band top, the study from r²SCAN+rVV10's energies, in the same gap, has (+2/0) at 0.06 eV; (0/−2) unsettled at 0.49 eV; (−2/−4) at 1.83 eV. Not all of that study's levels are settled.", "At a charge of −2, its 8 nearest S (at first 3.20 to 3.25 Å away) move about 0.1 Å outwards. At a charge of −3, with one unpaired electron and 74% of the atoms' spin on two S, its 8 nearest S (at first 3.20 to 3.25 Å away) move by up to 0.2 Å outwards. At a charge of −4, its 8 nearest S (at first 3.20 to 3.25 Å away) move about 0.1 Å outwards. At a charge of 0, one S atom nearby moves 1.5 Å towards the site, and then has 1 S at 2.17 Å and 1 Sb at 2.60 Å. At a charge of +1, with one unpaired electron and 71% of the atoms' spin on two Cu and two S, one S atom nearby moves 1.5 Å towards the site, and then has 1 S at 2.17 Å and 1 Sb at 2.59 Å.", "At the higher charges, the vacancy's holes can bond the anions around it in many ways. So further starting structures brought those anions together, or moved one towards the empty site. The most promising new structures, if any, were also relaxed in r²SCAN+rVV10, and count where it finds them clearly lower. A still lower one isn't ruled out. That near the conduction-band bottom, and at so high a charge, (−2/−3) and (−3/−4) may not lie in the gap at all, given the error of the correction for the cell's size. Not every starting structure settled in the search for a distortion that traps a hole at a charge of −4, so a lower state at a charge of −3 may have been missed.", "In the study in r²SCAN, the last electron at a charge of −3 is bound hardly more deeply, if at all, than one that traps itself in the perfect crystal, which gains 0.77 eV with its self-interaction avoided. So it may belong or pass to the host, and that charge may not be stable. HSE06 often makes so wide a gap too narrow, by a few tenths of an eV or, in the widest, by over 2 eV, so levels may lie further from one edge or both than is given, and one just inside the true gap may be missed."], "on_the_method": {"known_error": "This sort of defect wasn't checked systematically, but donors' levels deeper than 0.1 eV were 0.3 eV from measured ones on average, and anion vacancies' 0.5 eV."}}, "run_times": {"this_property": ["Our DFT code, r²SCAN single point (19 atoms, 3×3×3 k-mesh): 12 s on 4 vCPUs (AMD EPYC).", "Our DFT code, r²SCAN single point (19 atoms, 100 k-points): 11 s on 16 vCPUs (AMD EPYC).", "Our DFT code, r²SCAN single point with band energies, 3 runs (19 atoms, 3×3×3 k-mesh): from 11 s (bands at 17 k-points) to 16 s (bands at 68 k-points) on 16 vCPUs (AMD EPYC), summing to 41 s.", "Our DFT code, HSE06 single point with band energies (19 atoms, 3×3×3 k-mesh, bands at 3 k-points): 3.1 min on 16 vCPUs (AMD EPYC).", "Our DFT code, r²SCAN single point with band energies (19 atoms, 36 k-points, bands at 4 k-points): 32 s on 4 vCPUs (Intel Xeon).", "Our DFT code, r²SCAN DFPT Γ-point phonons, permittivity and Born charges with their ground state (19 atoms, 36 k-points, further k-points of its own for the field's response): 64 s on 16 vCPUs (AMD EPYC).", "pydefect, finite-size charge corrections, 51 runs: 2 to 6 s each on 4 vCPUs (AMD EPYC), summing to 2.2 min.", "Its runs, timed or not, include those on the perfect crystal, and the semilocal search for the defect's structures."]}}